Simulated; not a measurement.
{"material": "amorphous Mg₀.₉Al₀.₁O₁.₀₅ on monolayer MoS₂", "family": "amorphous insulators on monolayer channels", "design": {"channel": "MoS2", "host": "Mg", "guest": "Al", "share": 0.1, "nitrogen": 0}, "what": "one cell of amorphous Mg₀.₉Al₀.₁O₁.₀₅", "formula": "Al6Mg58O67", "method": "Quenched from the melt with the learned potential PET-MAD, which also gave the vibrations, and relaxed with its cell in r²SCAN (our DFT code). The gap with vibrations is from one snapshot, so its difference from the gap at rest is noisy. A gap is at Γ. It passes over one filled level for every 20 anions, and up to as many empty ones that are spread over fewer than ten atoms. The optical permittivity is from r²SCAN in VASP.", "check_against_measurements": {"summary": "This method failed its check, against 20 barriers for holes by photoemission on MoS₂ and WS₂ of one or more layers. A change of insulator was 1.31 eV off (root mean square), where 0.5 was allowed and predicting no change gives 1.28. The values were 1.0 eV off, and the worst, one each of TiO₂ and ZnO, 2.5 eV. Three changes of channel on silica were 0.95 eV off, against 0.57. Six conduction edges by internal photoemission were from 0.4 eV too low to 1.4 eV too high. These figures are from before hydrogen was tethered to the anions in the melt. The channel's gap, which the barrier for electrons subtracts, is unchecked, as are the density, the permittivity and the bonds.", "properties": {}}, "caveats": ["By our own rule, a cell is partly crystallised if its cations' strongest Bragg peak is over half a perfect crystal's. Glassy ones have 0.15 to 0.4 of it, and some lie between.", "The hybrid's gaps of these glasses can miss those of real films by about 2 eV either way. Silica's is 9.9 eV against a measured 8.9 (Afanas'ev and Stesmans, 2000)."], "quench_ps": 14.4, "partly_crystallised": false, "density_g_cm3": 2.837, "optical_permittivity_zz": 2.833, "gap_ev": {"r2scan": 3.154, "hse06": 4.114, "dielectric_dependent_pbe0": 5.811, "dielectric_dependent_pbe0_with_vibrations": 5.59}, "cations": {"Al": {"anions_around": 4.167, "median_bond_angstrom": 1.782}, "Mg": {"anions_around": 4.414, "median_bond_angstrom": 2.009}}, "largest_force_left_ev_angstrom": 0.011, "structure_from_learned_potential": {"lattice_angstrom": [[11.581, 0.0, 0.0], [0.0, 11.581, 0.0], [0.0, 0.0, 11.581]], "sites_fractional": [["O", 0.4872, 0.4849, 0.3479], ["Mg", 0.9951, 0.7683, 0.6887], ["Mg", 0.5889, 0.8662, 0.2678], ["O", 0.3113, 0.7989, 0.6579], ["Mg", 0.6749, 0.4612, 0.5305], ["O", 0.8982, 0.1547, 0.5145], ["Mg", 0.2503, 0.949, 0.6228], ["O", 0.837, 0.5723, 0.3778], ["Mg", 0.6251, 0.3488, 0.2794], ["O", 0.0633, 0.3761, 0.6392], ["O", 0.9204, 0.7377, 0.2408], ["Mg", 0.2425, 0.6072, 0.0368], ["O", 0.0546, 0.8964, 0.1424], ["O", 0.7692, 0.5994, 0.0799], ["Mg", 0.7021, 0.1872, 0.8649], ["Mg", 0.06, 0.5638, 0.8885], ["O", 0.0678, 0.919, 0.6334], ["O", 0.3273, 0.6037, 0.1824], ["O", 0.0901, 0.6853, 0.0406], ["Mg", 0.5466, 0.9825, 0.5547], ["O", 0.5174, 0.3636, 0.1455], ["Mg", 0.0857, 0.8268, 0.4715], ["O", 0.4105, 0.4428, 0.8549], ["Mg", 0.0948, 0.3569, 0.0701], ["O", 0.0071, 0.3093, 0.3507], ["O", 0.2949, 0.287, 0.6908], ["Mg", 0.5067, 0.124, 0.3662], ["Mg", 0.1059, 0.0517, 0.0865], ["Mg", 0.8366, 0.6395, 0.5377], ["O", 0.7903, 0.0432, 0.7892], ["O", 0.4736, 0.6553, 0.7207], ["Mg", 0.2849, 0.3494, 0.9196], ["Mg", 0.0852, 0.9979, 0.7925], ["Mg", 0.0539, 0.8373, 0.9658], ["Mg", 0.0003, 0.139, 0.3065], ["Mg", 0.02, 0.2786, 0.5119], ["O", 0.3333, 0.7027, 0.9277], ["O", 0.7619, 0.3873, 0.1769], ["Mg", 0.4598, 0.7057, 0.136], ["Mg", 0.0237, 0.0414, 0.529], ["O", 0.2288, 0.3612, 0.2194], ["Mg", 0.6346, 0.6806, 0.669], ["Mg", 0.7285, 0.4523, 0.8103], ["Mg", 0.316, 0.8709, 0.9393], ["O", 0.5402, 0.611, 0.0293], ["Mg", 0.1346, 0.5314, 0.5856], ["O", 0.133, 0.5207, 0.3952], ["O", 0.594, 0.8599, 0.6545], ["O", 0.8769, 0.1113, 0.1995], ["Al", 0.5309, 0.6272, 0.3848], ["O", 0.5882, 0.6994, 0.265], ["O", 0.2359, 0.9112, 0.4541], ["O", 0.618, 0.6227, 0.5071], ["O", 0.4162, 0.1092, 0.2081], ["Mg", 0.6773, 0.6971, 0.9792], ["O", 0.7955, 0.51, 0.6432], ["Al", 0.1552, 0.2211, 0.6969], ["Mg", 0.5119, 0.3156, 0.8835], ["Mg", 0.8786, 0.4719, 0.0583], ["Mg", 0.7179, 0.0579, 0.1817], ["Mg", 0.9041, 0.9114, 0.2525], ["Al", 0.365, 0.8621, 0.3936], ["Al", 0.0543, 0.7469, 0.1751], ["O", 0.0069, 0.6884, 0.5269], ["O", 0.3951, 0.7097, 0.4181], ["Mg", 0.615, 0.245, 0.6363], ["Mg", 0.4703, 0.599, 0.878], ["O", 0.4425, 0.9527, 0.861], ["Mg", 0.7323, 0.8879, 0.7392], ["O", 0.7299, 0.3495, 0.4177], ["O", 0.1046, 0.6288, 0.7381], ["Mg", 0.2554, 0.633, 0.3332], ["Mg", 0.415, 0.3995, 0.4713], ["O", 0.3799, 0.2428, 0.4075], ["O", 0.4001, 0.2217, 0.9643], ["O", 0.1549, 0.2168, 0.9902], ["Mg", 0.2768, 0.1159, 0.9414], ["Mg", 0.5785, 0.9594, 0.9683], ["Al", 0.378, 0.9733, 0.155], ["Mg", 0.8148, 0.2444, 0.1085], ["O", 0.9311, 0.7979, 0.8569], ["O", 0.0094, 0.4677, 0.1844], ["O", 0.1722, 0.8654, 0.8547], ["Mg", 0.8617, 0.1528, 0.684], ["Mg", 0.1606, 0.9369, 0.2907], ["O", 0.1299, 0.7426, 0.3102], ["O", 0.934, 0.3073, 0.0133], ["Mg", 0.916, 0.4111, 0.7132], ["O", 0.0011, 0.02, 0.9483], ["Mg", 0.3802, 0.6641, 0.585], ["O", 0.7005, 0.8569, 0.9177], ["O", 0.6596, 0.1118, 0.0275], ["Mg", 0.6361, 0.4698, 0.0676], ["Mg", 0.3882, 0.4474, 0.2068], ["O", 0.74, 0.906, 0.235], ["O", 0.6649, 0.3573, 0.9356], ["Mg", 0.8367, 0.6592, 0.8098], ["O", 0.4967, 0.9404, 0.3937], ["Mg", 0.2834, 0.2055, 0.2665], ["O", 0.1749, 0.4669, 0.9671], ["O", 0.0183, 0.1702, 0.7519], ["Mg", 0.8497, 0.9435, 0.9157], ["O", 0.2312, 0.0914, 0.7755], ["O", 0.5312, 0.3859, 0.5974], ["Mg", 0.8558, 0.4155, 0.318], ["Mg", 0.3173, 0.1797, 0.5472], ["Mg", 0.5151, 0.2019, 0.0996], ["O", 0.2711, 0.9897, 0.0485], ["O", 0.6409, 0.1744, 0.2746], ["O", 0.8119, 0.7521, 0.665], ["O", 0.4993, 0.8883, 0.11], ["O", 0.6758, 0.6146, 0.8296], ["O", 0.3191, 0.8729, 0.2491], ["O", 0.6193, 0.1271, 0.5145], ["Mg", 0.7475, 0.1824, 0.4226], ["Mg", 0.232, 0.7249, 0.7852], ["O", 0.3949, 0.0425, 0.6051], ["Mg", 0.4571, 0.8287, 0.7417], ["Mg", 0.4168, 0.0964, 0.7635], ["O", 0.0087, 0.9633, 0.3808], ["Al", 0.1041, 0.4147, 0.2919], ["O", 0.9032, 0.5066, 0.8641], ["O", 0.7776, 0.2903, 0.7296], ["O", 0.5551, 0.1886, 0.7797], ["Mg", 0.0024, 0.1904, 0.9182], ["Mg", 0.391, 0.431, 0.6916], ["O", 0.3106, 0.5125, 0.5645], ["Mg", 0.77, 0.6638, 0.2376], ["O", 0.1523, 0.1034, 0.2429], ["Mg", 0.9959, 0.6318, 0.3642], ["O", 0.146, 0.1621, 0.5501]]}, "structure_after_r2scan": {"lattice_angstrom": [[11.693, 0.244, -0.372], [0.244, 11.248, -0.266], [-0.372, -0.266, 11.787]], "sites_fractional": [["O", 0.4841, 0.4739, 0.3447], ["Mg", 0.9921, 0.773, 0.6782], ["Mg", 0.5859, 0.866, 0.278], ["O", 0.2995, 0.8011, 0.6561], ["Mg", 0.6867, 0.4516, 0.5563], ["O", 0.892, 0.1643, 0.5231], ["Mg", 0.2414, 0.9614, 0.6238], ["O", 0.8398, 0.588, 0.3606], ["Mg", 0.624, 0.3489, 0.2808], ["O", 0.0727, 0.3735, 0.6355], ["O", 0.9243, 0.739, 0.2217], ["Mg", 0.249, 0.6042, 0.0276], ["O", 0.0522, 0.8957, 0.1332], ["O", 0.7737, 0.5963, 0.0794], ["Mg", 0.6875, 0.1583, 0.8797], ["Mg", 0.0615, 0.5634, 0.8824], ["O", 0.0613, 0.9261, 0.6302], ["O", 0.3366, 0.6013, 0.1735], ["O", 0.0939, 0.6797, 0.03], ["Mg", 0.5397, 0.9895, 0.5651], ["O", 0.5212, 0.3628, 0.1306], ["Mg", 0.0919, 0.8268, 0.4675], ["O", 0.426, 0.4453, 0.8544], ["Mg", 0.1122, 0.3634, 0.0713], ["O", 0.006, 0.3164, 0.3485], ["O", 0.2905, 0.2919, 0.7108], ["Mg", 0.5035, 0.1248, 0.3747], ["Mg", 0.1067, 0.0518, 0.0837], ["Mg", 0.8366, 0.6477, 0.5189], ["O", 0.7893, 0.0465, 0.7921], ["O", 0.475, 0.6638, 0.7224], ["Mg", 0.2945, 0.3547, 0.8822], ["Mg", 0.0809, 0.0032, 0.7919], ["Mg", 0.0579, 0.8346, 0.9561], ["Mg", 0.9952, 0.1423, 0.2898], ["Mg", 0.018, 0.2787, 0.507], ["O", 0.3294, 0.6965, 0.9236], ["O", 0.7613, 0.3891, 0.1914], ["Mg", 0.4697, 0.6979, 0.1319], ["Mg", 0.014, 0.0436, 0.5224], ["O", 0.2332, 0.3601, 0.2256], ["Mg", 0.6287, 0.6831, 0.667], ["Mg", 0.7544, 0.4329, 0.8432], ["Mg", 0.3153, 0.8688, 0.9356], ["O", 0.5564, 0.6191, 0.0169], ["Mg", 0.1346, 0.5319, 0.5817], ["O", 0.1435, 0.5241, 0.3995], ["O", 0.5876, 0.8628, 0.6603], ["O", 0.8666, 0.1058, 0.1844], ["Al", 0.5328, 0.6198, 0.3862], ["O", 0.5853, 0.6918, 0.2714], ["O", 0.2356, 0.9138, 0.4548], ["O", 0.6204, 0.6132, 0.5102], ["O", 0.4108, 0.1113, 0.2113], ["Mg", 0.6973, 0.6885, 0.9601], ["O", 0.8351, 0.5159, 0.6189], ["Al", 0.1461, 0.2303, 0.6992], ["Mg", 0.5221, 0.3189, 0.913], ["Mg", 0.8913, 0.4758, 0.0942], ["Mg", 0.7096, 0.0574, 0.1864], ["Mg", 0.9025, 0.915, 0.238], ["Al", 0.3635, 0.8631, 0.3962], ["Al", 0.0552, 0.7419, 0.1629], ["O", 0.0077, 0.6965, 0.5148], ["O", 0.3964, 0.7056, 0.4195], ["Mg", 0.6104, 0.2459, 0.6529], ["Mg", 0.4696, 0.607, 0.874], ["O", 0.436, 0.9532, 0.8685], ["Mg", 0.7321, 0.8861, 0.7399], ["O", 0.7271, 0.3551, 0.4229], ["O", 0.1009, 0.6265, 0.7332], ["Mg", 0.2601, 0.6294, 0.3214], ["Mg", 0.4162, 0.4007, 0.4705], ["O", 0.371, 0.2365, 0.4209], ["O", 0.3941, 0.2196, 0.9535], ["O", 0.1452, 0.2042, 0.0098], ["Mg", 0.2678, 0.1164, 0.9476], ["Mg", 0.5713, 0.9427, 0.979], ["Al", 0.3723, 0.9687, 0.16], ["Mg", 0.8051, 0.2521, 0.0956], ["O", 0.9299, 0.7896, 0.8469], ["O", 0.0331, 0.4894, 0.1877], ["O", 0.1689, 0.8664, 0.851], ["Mg", 0.8539, 0.1571, 0.6885], ["Mg", 0.1559, 0.9336, 0.2891], ["O", 0.1323, 0.7424, 0.3008], ["O", 0.937, 0.3159, 0.032], ["Mg", 0.9242, 0.399, 0.7046], ["O", 0.998, 0.0221, 0.9408], ["Mg", 0.3767, 0.6639, 0.5837], ["O", 0.7036, 0.8586, 0.9168], ["O", 0.6377, 0.101, 0.0341], ["Mg", 0.6469, 0.4751, 0.0781], ["Mg", 0.3879, 0.4378, 0.1998], ["O", 0.7354, 0.8966, 0.2389], ["O", 0.6888, 0.3344, 0.9564], ["Mg", 0.8477, 0.6346, 0.7675], ["O", 0.4928, 0.9418, 0.4023], ["Mg", 0.2775, 0.1999, 0.2755], ["O", 0.1834, 0.4574, 0.9572], ["O", 0.0087, 0.1964, 0.7581], ["Mg", 0.8537, 0.9378, 0.9154], ["O", 0.2191, 0.0987, 0.7802], ["O", 0.5321, 0.3866, 0.5979], ["Mg", 0.8444, 0.4187, 0.338], ["Mg", 0.3122, 0.1844, 0.5586], ["Mg", 0.4988, 0.1921, 0.1007], ["O", 0.2691, 0.9857, 0.0489], ["O", 0.6329, 0.1695, 0.2892], ["O", 0.8098, 0.7583, 0.6507], ["O", 0.4951, 0.8821, 0.1181], ["O", 0.6944, 0.5992, 0.8119], ["O", 0.3168, 0.8759, 0.2532], ["O", 0.6184, 0.1275, 0.5261], ["Mg", 0.7377, 0.1852, 0.438], ["Mg", 0.2292, 0.7229, 0.7766], ["O", 0.3913, 0.0446, 0.6235], ["Mg", 0.4488, 0.8436, 0.7342], ["Mg", 0.4081, 0.1121, 0.783], ["O", 0.0057, 0.97, 0.3713], ["Al", 0.1091, 0.4149, 0.2969], ["O", 0.916, 0.4918, 0.8503], ["O", 0.7665, 0.306, 0.7152], ["O", 0.5511, 0.1955, 0.7891], ["Mg", 0.9983, 0.1999, 0.9246], ["Mg", 0.4022, 0.429, 0.6926], ["O", 0.3123, 0.5088, 0.5702], ["Mg", 0.7697, 0.6846, 0.2307], ["O", 0.1477, 0.1026, 0.2446], ["Mg", 0.9992, 0.635, 0.3493], ["O", 0.1433, 0.1559, 0.5567]]}, "run_times": ["r²SCAN and HSE06 on the channel in our DFT code, 2 runs (3 to 12 atoms): 8 to 30 s each on 16 vCPUs (AMD EPYC, Intel Xeon).", "melt, quench and vibrations of the glass with PET-MAD, 6 runs (131 atoms): 1,140 to 2,102 s each on 4 vCPUs (AMD EPYC, Intel Xeon).", "r²SCAN relaxation of the glass in our DFT code, 6 runs (131 atoms): 103 to 447 s each on 16 vCPUs (AMD EPYC, Intel Xeon).", "levels of the glass in our DFT code, once with HSE06 and twice with dielectric-dependent PBE0, 6 runs (131 atoms): 285 to 595 s each on 16 vCPUs (AMD EPYC).", "melt and quench of the film with PET-MAD, 16 runs (166 atoms): 1,147 to 3,192 s each on 4 vCPUs (AMD EPYC, Intel Xeon).", "relaxation of the sheet on the film with PET-MAD and D3, 16 runs (202 atoms): 374 to 704 s each on 4 vCPUs (AMD EPYC, Intel Xeon).", "r²SCAN+rVV10 relaxation of the stack in our DFT code, 16 runs (202 atoms): 73 to 170 s each on 16 vCPUs (AMD EPYC, Intel Xeon)."]}